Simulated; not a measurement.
{"property": "binding of a point defect to a dislocation", "host": "Si", "host_structure": "diamond-cubic", "dislocation": "90° Shockley partial", "burgers_vector": "1/6⟨112⟩, 2.22 Å long", "line": "⟨110⟩", "glide_plane": "{111}", "form": "glide set, with the double-period reconstruction", "defect": "Be in place of Si", "series": ["Substitutes for Si, and its vacancy, at the 90° Shockley partial (double period) in Si, by defect", "Be in place of Si at the dislocations of Si, by dislocation", "Substitutional Be at the 90° Shockley partial (double period) in diamond-cubic elements, by host"], "definition": "The defect's energy in the perfect crystal less that at its best place found at the core, each over the same cell without it, so that a positive value means attraction. The defect is defined by the atoms added and removed, and may take any shape. The main value has the Fermi level at the middle of each method's own gap, and on each side the charge that HSE06 makes stable there, among those found. The cores' own bands keep their filling.", "cell": "A periodic cell of 576 atoms, 15.4 Å long along the line, has two straight dislocations of opposite sign, joined by a ribbon of intrinsic stacking fault. Each lies 19 Å from the nearest other, and the cell was strained to cancel its mean stress, except along the line. One dislocation takes the defect.", "method": "Plane-wave PAW DFT in our DFT code, at 0 K, with no vibrations or spin–orbit coupling. Every run has a cutoff of 330 eV (the middle of its fade, and below the program's default for many elements) and Gaussian smearing of 0.01 eV. r²SCAN relaxed the structures, at its own lattice. The values in HSE06 and a dielectric-dependent r²SCAN hybrid (8.5% exact exchange, which is 1/ε∞ in r²SCAN) are single points on those. Each supercell's energy follows our DFT code's search for lower electronic states, magnetic ones included. The reference is a perfect supercell of 576 atoms with the same length along the line. Forces are under 0.02 eV/Å, at the k-point (¼, ¼, ¼). Charged cells have Kumagai and Oba's correction, with r²SCAN's static permittivity (a mean of 11.7), and the two cells are aligned by the potential at the atoms farthest from the cores. A charge counts only where our own test finds its carriers bound to the defect, and not spread through the cell or along a core. A carrier that only a hybrid's own relaxation would trap is missed.", "search": "At the core the learned potential PET-MAD made 79 relaxations, from unlike sites and from random leaps. At each charge of the main search another learned potential relaxed 59 starts. DFT relaxed 19 structures: the lowest of those and some sites picked for their strain or bonding, and at other charges its own lowest and some with a bond opened. The perfect crystal was searched likewise, with 8 in DFT.", "known_errors": "This kind of calculation missed its small check against measurements. In Si, r²SCAN binds neutral O 44% and neutral B 90% more strongly than measured, and neutral Au 53% more weakly, though measurements average over sites. A weaker check of sites, mostly against images of nitride alloys, passed with 9 of 10: in eight cases in GaN, AlN and diamond (four from one experiment) r²SCAN puts the solute on the observed side of the core, as its size alone would, and in GaN it picks the dislocation that gathers more Al, but not the one that gathers more Mg. Binding energies in other hosts, and the charge levels, are unchecked. In 15 repeats, a cell with 1.8 times the atoms changed r²SCAN's binding by 0.025 eV (3%) on average, and by up to 0.08 eV (20%) for a charged dopant in GaAs. In 5, a longer line changed it by 0.016 eV (1%) on average. In 29 random cases, two searches from different seeds, one twice as wide and neither with exchanges of atoms, gave main values within 0.05 eV in 25. For a vacancy and an interstitial in SiC they differed by 0.6 and 0.7 eV (19 and 66%). In 6 cases the energy at some charge differed by over 0.1 eV, so the other charges and the levels are less sure. On 67 bindings in 14 semiconductors, r²SCAN in VASP differed by 0.024 eV (2%) on average, and at most by 0.18 eV (43%), for Cu in InP. That leaves out five in which VASP ended in another spin state, and those in which it gave no value. In 58 tests of r²SCAN, PBEsol and RPBE on small cells, these settings gave forces within 0.5% of those at 600 eV with the default cores.", "charge": {"at_the_core": -1, "in_the_perfect_crystal": -2}, "binding_energy_eV": {"r²SCAN": 0.48, "HSE06": 0.48, "dielectric-dependent r²SCAN hybrid": 0.49}, "agreement": "All find attraction. They span 0.01 eV, or 2% of their mean size.", "by_charge": {"+2": {"r²SCAN at the core": "leaves holes in a band", "r²SCAN in the perfect crystal": "leaves holes in a band"}, "+1": {"r²SCAN at the core": "not calculated", "r²SCAN in the perfect crystal": "4 Si at 2.21–2.27 Å, 1.0 μB"}, "0": {"r²SCAN at the core": "4 Si at 2.28–2.31 Å, 0.0 μB", "r²SCAN in the perfect crystal": "4 Si at 2.19–2.31 Å, 0.0 μB", "binding_eV": {"r²SCAN": 0.72, "HSE06": 0.93}}, "−1": {"r²SCAN at the core": "4 Si at 2.25–2.29 Å, 1.0 μB", "r²SCAN in the perfect crystal": "4 Si at 2.20–2.29 Å, 1.0 μB", "binding_eV": {"r²SCAN": 0.58, "HSE06": 0.65}}, "−2": {"r²SCAN at the core": "4 Si at 2.23–2.29 Å, 0.0 μB", "r²SCAN in the perfect crystal": "4 Si at 2.21 Å, 0.0 μB", "binding_eV": {"r²SCAN": 0.29, "HSE06": 0.3}}}, "charge_levels": {"about": "Transitions between the charges that count, in eV above the perfect crystal's valence edge, so with no shallow, hydrogen-like ones. HSE06 has only the charges that r²SCAN makes stable in or near its gap, at the core or in the crystal. The core's are given only within the window in which the clean core stays neutral, as judged by the clean array's bands and by opening a bond to trap two carriers.", "r²SCAN": {"crystal's_gap": 0.77, "in_the_perfect_crystal": {"0/−1": 0.1, "−1/−2": 0.29}, "window": [0.07, 0.59], "at_the_core": {"0/−1": 0.24}, "binding_eV_with_the_Fermi_level_at_the_window's_ends": [0.72, 0.29]}, "HSE06": {"crystal's_gap": 1.15, "in_the_perfect_crystal": {"0/−1": 0.12, "−1/−2": 0.4}, "window": [0.09, 0.97], "at_the_core": {"0/−1": 0.39, "−1/−2": 0.76}, "binding_eV_with_the_Fermi_level_at_the_window's_ends": [0.93, 0.3]}}, "by_place": {"about": "r²SCAN's binding at each unlike place that it relaxed, with the charge 0 there and in the perfect crystal.", "columns": ["x from the core's middle (Å)", "y", "the clean site's volume (% over the crystal's)", "nearest atoms", "binding (eV)"], "rows": [[0.8, 0.6, 2.3, "4 Si at 2.28–2.31 Å", 0.72], [0.2, -0.6, 0.8, "3 Si at 2.18–2.31 Å", 0.61], [0.0, 2.8, 6.6, "4 Si at 2.23–2.39 Å", 0.53], [0.7, -0.4, 0.0, "4 Si at 2.25–2.39 Å", 0.51], [-2.3, -3.7, -5.9, "4 Si at 2.13–2.27 Å", 0.16], [10.0, 9.9, 0.1, "4 Si at 2.20–2.27 Å", 0.12, "between the dislocations"]]}, "structures_in_r²SCAN": {"about": "Of the main states. Atoms are given in Å from the guest, with z along the line, and at the core y normal to {111}. The crystal's nearest neighbours are 2.36 Å apart. A Löwdin charge depends on its basis, and suits only a comparison of the two places.", "clean_core": {"period_ang": 7.7, "in_7.70_ang_of_line": {"rings_of_3_4_5_or_7_atoms": {"5": 4, "7": 8}, "atoms_without_their_four_usual_neighbours": {}}, "shortest_and_longest_bonds_ang": {"Si–Si": [2.31, 2.46]}, "least_and_greatest_bond_angle_deg": [94, 134]}, "at_the_core": {"ang_from_the_core's_middle": 0.9, "side": "away from the extra half-plane (stretched)", "clean_site's_Voronoi_volume_percent_over_the_crystal's": 2.3, "clean_site's_neighbours": {"Si": 4}, "electron's_potential_energy_at_the_clean_site_over_the_far_atoms'_eV": -0.11, "nearest_atoms": "4 Si at 2.25–2.29 Å", "ang_off_its_site": 0.07, "host_atoms_that_moved_over_0.3_bonds": 0, "Lowdin_charge_e": 1.34, "moment_added_to_the_cell_muB": 1.0, "guest's_Hirshfeld_moment_muB": 0.12, "charge_correction_eV": 0.06, "atoms": ["Be 0.00 0.00 0.00", "Si -1.14 -0.93 -1.69", "Si -0.68 2.14 -0.36", "Si -0.04 -0.93 2.07", "Si 2.03 -0.91 -0.52", "Si 1.56 3.02 -0.45", "Si 3.24 -0.09 1.33", "Si -3.42 -1.00 -0.70", "Si -0.60 -3.20 1.62", "Si 2.76 2.25 1.46", "Si -1.90 3.01 1.49", "Si 2.98 -0.12 -2.51", "Si 2.11 -1.02 3.14", "Si -0.72 -3.23 -2.21", "Si -1.38 -0.10 3.78", "Si 2.49 -3.22 -0.45", "Si 0.35 -4.08 -0.34", "Si -1.40 -0.07 -3.92", "Si -1.90 3.01 -2.25", "Si -0.85 2.22 3.49"]}, "in_the_perfect_crystal": {"nearest_atoms": "4 Si at 2.21 Å", "ang_off_its_site": 0.0, "host_atoms_that_moved_over_0.3_bonds": 0, "Lowdin_charge_e": 1.36, "moment_added_to_the_cell_muB": 0.0, "charge_correction_eV": 0.25, "atoms": ["Be 0.00 0.00 0.00", "Si 1.04 -0.74 1.80", "Si 1.04 -0.73 -1.80", "Si 0.00 2.21 0.00", "Si -2.08 -0.74 0.00", "Si 2.17 3.13 0.00", "Si -1.08 3.13 1.88", "Si -2.23 -3.09 0.00", "Si -3.31 -0.02 1.88", "Si 3.28 -0.02 1.93", "Si 3.28 -0.02 -1.93", "Si -3.31 -0.02 -1.88", "Si 1.11 -3.09 -1.93", "Si -1.08 3.13 -1.88", "Si 1.11 -3.09 1.93", "Si 0.03 -0.02 3.81", "Si 0.03 -0.02 -3.81"]}}, "run_times": ["r²SCAN relaxation of the host alone in the dipole's cell, with a search for lower electronic states, in our DFT code (576 atoms): 339 s on 32 vCPUs (AMD EPYC).", "a search of a defect's sites and shapes, with the learned potential PET-MAD, 2 runs (576 atoms): 197 to 201 s each on 16 vCPUs (AMD EPYC).", "r²SCAN relaxation of the defect in the dipole's cell, with a search for lower electronic states, in our DFT code, 19 runs (576 atoms): 25 to 65 s each on one H100.", "relaxations with a learned potential, and not DFT, 9 runs (576 atoms): 3 to 11 s each on one shared H100.", "HSE06 single point of the defect in the dipole's cell, with a search for lower electronic states, in our DFT code, 3 runs (576 atoms): 47 to 52 s each on one H100.", "HSE06 single point of the host alone in the dipole's cell, with a search for lower electronic states, in our DFT code (576 atoms): 44 s on one H200.", "r²SCAN relaxation of carriers that the clean core traps, in the dipole's cell, with a search for lower electronic states, in our DFT code, 2 runs (576 atoms): 328 to 339 s each on 32 vCPUs (AMD EPYC).", "dielectric-dependent r²SCAN hybrid single point of the defect in the dipole's cell, with a search for lower electronic states, in our DFT code (576 atoms): 66 s on one H100.", "dielectric-dependent r²SCAN hybrid single point of the host alone in the dipole's cell, with a search for lower electronic states, in our DFT code (576 atoms): 54 s on one H200.", "r²SCAN relaxation of the host alone in the perfect supercell, with a search for lower electronic states, in our DFT code (576 atoms): 321 s on 32 vCPUs (AMD EPYC).", "r²SCAN relaxation of the defect in the perfect supercell, with a search for lower electronic states, in our DFT code, 8 runs (576 atoms): 27 to 53 s each on one H100.", "HSE06 single point of the defect in the perfect supercell, with a search for lower electronic states, in our DFT code, 4 runs (576 atoms): 49 to 87 s each on one H100.", "HSE06 single point of the host alone in the perfect supercell, with a search for lower electronic states, in our DFT code (576 atoms): 47 s on one H100.", "dielectric-dependent r²SCAN hybrid single point of the defect in the perfect supercell, with a search for lower electronic states, in our DFT code (576 atoms): 65 s on one H100.", "dielectric-dependent r²SCAN hybrid single point of the host alone in the perfect supercell, with a search for lower electronic states, in our DFT code (576 atoms): 56 s on one H200."]}